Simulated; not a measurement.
{"conductor": "PtAl (B20)", "space_group": "P2_13 (198)", "shape": "a free-standing (100) film with both faces ending in Al and Pt that, as cut, lies 0.92 Å above the next layer, of Al and Pt", "atoms_in_the_bare_cut's_repeat": "Al10Pt10", "cover_on_the_upper_face": "O", "nominal_thickness_nm_at_r²SCAN's_lattice": 1.22, "series": ["The (100) films of PtAl (B20) with both faces ending in Al and Pt that, as cut, lies 0.92 Å above the next layer, of Al and Pt, with O on the upper face", "Covers on the 1.22 nm (100) film of PtAl (B20) with both faces ending in Al and Pt that, as cut, lies 0.92 Å above the next layer, of Al and Pt"], "about": "The ballistic conductance counts the channels that are open along the current, with the atoms at rest. It's the most that this perfect periodic structure could pass, with ideal contacts, and isn't a resistivity: a real line conducts far less once it's longer than a mean free path, and roughness can scatter its surface's states most.", "method": "Plane-wave PAW DFT in VASP, in r²SCAN, PBEsol, RPBE and PBEsol+SOC, at 450 eV, with the datasets O, Al and Pt, about 13 Å of vacuum and no dipole correction. The structure is r²SCAN's, and in PBEsol and RPBE it's scaled evenly to that method's own bulk volume, without being relaxed again. PBEsol+SOC adds spin–orbit coupling to PBEsol's converged potential, without further self-consistency. The self-consistent run, which gives the work function, has a Gaussian smearing of 0.06 eV, and k-points that span 60 Å or more. In its fixed potential we took the bands and their slopes at 288 k-points in r²SCAN. Our own script then continued each level linearly across its cell of that mesh, found the chemical potential at 300 K, and averaged the number of open channels over the electrons' energies. The bulk's values are calculated likewise, along the same direction. The nominal thickness is that of a layer that holds the conductor's atoms at the bulk's mean volume for an atom. The adsorption energy is over the bare film and half of a molecule of O2, at 0 K and with no zero-point energy, so a negative one binds. 1 fΩ m² is 10⁻¹⁵ Ω m², and one quantum is 77.5 µS.", "structure_found_by": "It's a flat cut through the crystal. It keeps r²SCAN's bulk lattice along its plane, in the shortest repeat. PBEsol relaxed all its atoms, both as cut and from a shaken start with no symmetry. The shaken one ended no lower, to within 7 meV, so r²SCAN then relaxed the other. Longer repeats and other packings weren't searched, so it needn't be the lowest form, and a real film might reconstruct or break up. One O atom in each repeat was then set on the upper face at 6 places in turn, and the whole film was shaken and relaxed in PBEsol. Those ended up to 1.13 eV apart, and r²SCAN relaxed the lowest, in any symmetry that it nearly had and that cost it no energy. Other coverages, other orders and starts beneath the face weren't tried. The cover has one atom in each repeat of the bare film, or 4.2 per nm². It's perfectly ordered, so it changes the bands but scatters nothing. Its atoms lie 4.9 Å apart, in rows that are 4.9 Å apart and run at 0° to [010] and 90° to [001]. r²SCAN's relaxation has 0.1 eV of smearing, and k-points that span 40 Å or more. With those it also tried a start with parallel moments and one with mixed signs. No moment of 0.1 μB stayed that lowers the cell by 3 meV, so the final runs start with no spin.", "tests": "Our sums gave free electrons' exact conductance within 1% in one, two and three dimensions, but they can miscount at a node or a small gap, usually upwards, unless the mesh there is very fine. Several metals' bulk conductances are within about 1% of those that a second code, our DFT code, gave by another method, and CoSi's and CuAl2's within 3%. A finer mesh moved most tested bulks' by at most about 1%. In seven films, of Cu, Ru, Mo, NiAl, MoP, CoSi and NbAs, a cutoff of 600 eV, 5 Å more vacuum, denser k-points or a finer mesh for the bands moved r²SCAN's conductance by at most 1.1%, its excess energy by 0.4% and its work function by 0.03 eV (0.7%). ", "lab_check": "The conductance hasn't been checked against measurements. The work functions missed our check, on 24 clean faces of ten elements, in films of 1.5 nm or more, against Derry, Kern and Worth's recommended values (as arXiv:1902.07811 quotes them). On average r²SCAN's were 0.28 eV (5.9%) off, PBEsol's 0.20 eV (4.2%) and RPBE's 0.41 eV (8.7%), mostly too low, where our mark was 5%. Their changes between faces were 38 to 43% off, against a mark of 35%, though about 89% had the right sign.", "results": {"r²SCAN": {"ballistic_conductance_along": {"[010]": {"in_quanta_of_2e2_over_h_per_nm_of_width": 3.78, "per_area_of_the_cross_section_per_fOhm_m2": 0.24, "the_bulk's_per_fOhm_m2": 0.202, "over_the_bulk's": 1.19, "over_the_bare_film's": 0.757, "quanta_with_the_chemical_potential_shifted_by_eV": {"-0.2": 4.92, "-0.1": 4.64, "+0.1": 3.08, "+0.2": 3.74}, "conductivity_over_the_bulk's_if_all_states_had_one_lifetime": 0.818}, "[001]": {"in_quanta_of_2e2_over_h_per_nm_of_width": 3.55, "per_area_of_the_cross_section_per_fOhm_m2": 0.226, "the_bulk's_per_fOhm_m2": 0.202, "over_the_bulk's": 1.12, "over_the_bare_film's": 0.724, "quanta_with_the_chemical_potential_shifted_by_eV": {"-0.2": 4.44, "-0.1": 4.02, "+0.1": 2.91, "+0.2": 3.04}, "conductivity_over_the_bulk's_if_all_states_had_one_lifetime": 0.886}}, "density_of_states_at_the_chemical_potential_per_eV_and_atom_of_the_conductor": 0.216, "the_bulk's_density_of_states": 0.136, "mean_of_the_two_faces'_work_functions_eV": 4.88, "adsorption_energy_eV_per_atom": -2.81}, "PBEsol": {"lengths_scaled_by": 0.9981, "ballistic_conductance_along": {"[010]": {"in_quanta_of_2e2_over_h_per_nm_of_width": 3.88, "per_area_of_the_cross_section_per_fOhm_m2": 0.247, "the_bulk's_per_fOhm_m2": 0.209, "over_the_bulk's": 1.18, "over_the_bare_film's": 0.759, "quanta_with_the_chemical_potential_shifted_by_eV": {"-0.2": 4.98, "-0.1": 4.81, "+0.1": 3.3, "+0.2": 3.96}, "conductivity_over_the_bulk's_if_all_states_had_one_lifetime": 0.819}, "[001]": {"in_quanta_of_2e2_over_h_per_nm_of_width": 3.65, "per_area_of_the_cross_section_per_fOhm_m2": 0.233, "the_bulk's_per_fOhm_m2": 0.209, "over_the_bulk's": 1.11, "over_the_bare_film's": 0.731, "quanta_with_the_chemical_potential_shifted_by_eV": {"-0.2": 4.56, "-0.1": 4.16, "+0.1": 2.97, "+0.2": 3.16}, "conductivity_over_the_bulk's_if_all_states_had_one_lifetime": 0.873}}, "density_of_states_at_the_chemical_potential_per_eV_and_atom_of_the_conductor": 0.229, "the_bulk's_density_of_states": 0.149, "mean_of_the_two_faces'_work_functions_eV": 4.91, "adsorption_energy_eV_per_atom": -2.74}, "RPBE": {"lengths_scaled_by": 1.0133, "ballistic_conductance_along": {"[010]": {"in_quanta_of_2e2_over_h_per_nm_of_width": 4.0, "per_area_of_the_cross_section_per_fOhm_m2": 0.251, "the_bulk's_per_fOhm_m2": 0.232, "over_the_bulk's": 1.08, "over_the_bare_film's": 0.766, "quanta_with_the_chemical_potential_shifted_by_eV": {"-0.2": 5.07, "-0.1": 5.09, "+0.1": 3.36, "+0.2": 3.89}, "conductivity_over_the_bulk's_if_all_states_had_one_lifetime": 0.778}, "[001]": {"in_quanta_of_2e2_over_h_per_nm_of_width": 3.79, "per_area_of_the_cross_section_per_fOhm_m2": 0.238, "the_bulk's_per_fOhm_m2": 0.232, "over_the_bulk's": 1.03, "over_the_bare_film's": 0.743, "quanta_with_the_chemical_potential_shifted_by_eV": {"-0.2": 4.68, "-0.1": 4.38, "+0.1": 3.1, "+0.2": 3.29}, "conductivity_over_the_bulk's_if_all_states_had_one_lifetime": 0.819}}, "density_of_states_at_the_chemical_potential_per_eV_and_atom_of_the_conductor": 0.239, "the_bulk's_density_of_states": 0.185, "mean_of_the_two_faces'_work_functions_eV": 4.73, "adsorption_energy_eV_per_atom": -2.39}, "PBEsol+SOC": {"lengths_scaled_by": 0.9981, "ballistic_conductance_along": {"[010]": {"in_quanta_of_2e2_over_h_per_nm_of_width": 3.66, "per_area_of_the_cross_section_per_fOhm_m2": 0.233, "the_bulk's_per_fOhm_m2": 0.198, "over_the_bulk's": 1.18, "over_the_bare_film's": 0.786, "quanta_with_the_chemical_potential_shifted_by_eV": {"-0.2": 4.39, "-0.1": 4.28, "+0.1": 3.2, "+0.2": 3.69}, "conductivity_over_the_bulk's_if_all_states_had_one_lifetime": 0.841}, "[001]": {"in_quanta_of_2e2_over_h_per_nm_of_width": 3.45, "per_area_of_the_cross_section_per_fOhm_m2": 0.22, "the_bulk's_per_fOhm_m2": 0.198, "over_the_bulk's": 1.11, "over_the_bare_film's": 0.769, "quanta_with_the_chemical_potential_shifted_by_eV": {"-0.2": 4.22, "-0.1": 3.93, "+0.1": 2.81, "+0.2": 2.96}, "conductivity_over_the_bulk's_if_all_states_had_one_lifetime": 0.882}}, "density_of_states_at_the_chemical_potential_per_eV_and_atom_of_the_conductor": 0.24, "the_bulk's_density_of_states": 0.167}}, "agreement_on_the_conductance_per_area": {"[010]": {"range_across_methods_as_percent_of_their_mean": 7, "it_is": "above the bulk's in every method"}, "[001]": {"range_across_methods_as_percent_of_their_mean": 8, "it_is": "within 3% of the bulk's in at least one method"}}, "inside_the_film": {"about": "In r²SCAN. The shares of the conductance along [010] weigh each state by its projections on the atoms' spheres, which favour d orbitals.", "layers": 10, "spacings_of_the_top_layers_in_the_bulk_and_here_A": [[0.923, 0.77], [1.516, 1.661], [0.923, 0.908]], "the_cover": {"atoms_per_nm2": 4.2, "height_over_the_conductor's_highest_atom_A": 0.8, "bonds_within_1.25_times_its_shortest_A": {"Al": [1.78, 1.84], "Pt": [2.15]}, "percent_of_the_conductance": 3.0}, "percent_of_the_conductance_by_layer_from_the_top": [["AlPt", 11.0], ["AlPt", 10.7], ["AlPt", 9.9], ["AlPt", 10.0], ["AlPt", 8.4], ["AlPt", 8.9], ["AlPt", 8.2], ["AlPt", 7.7], ["AlPt", 11.3], ["AlPt", 10.9]]}, "structure_in_r²SCAN": {"repeat_A": [[4.8774, 0.0, 0.0], [0.0, 4.8774, 0.0]], "currents'_directions": {"[010]": [1.0, 0.0, 0.0], "[001]": [0.0, 1.0, 0.0]}, "atoms_A": [["Pt", 6.571, 4.163, 7.64], ["Al", 5.689, 6.666, 7.614], ["Al", 4.147, 4.139, 8.306], ["Pt", 8.136, 6.573, 8.398], ["Pt", 5.657, 5.691, 9.997], ["Al", 6.618, 8.107, 9.955], ["Al", 8.103, 5.694, 10.835], ["Pt", 4.166, 8.148, 10.824], ["Pt", 6.596, 4.158, 12.38], ["Al", 5.66, 6.619, 12.381], ["Al", 4.152, 4.172, 13.264], ["Pt", 8.098, 6.617, 13.27], ["Pt", 5.63, 5.687, 14.751], ["Al", 6.604, 8.099, 14.831], ["Al", 8.101, 5.636, 15.704], ["Pt", 4.198, 8.046, 15.694], ["Pt", 6.528, 4.221, 17.148], ["Al", 5.64, 6.631, 17.572], ["Al", 4.114, 4.028, 18.122], ["Pt", 8.001, 6.256, 18.139], ["O", -0.156, 2.568, 18.937]]}, "run_times": ["r²SCAN relaxation of a bulk crystal, in VASP, 2 runs (8 atoms): 48 to 188 s each on 16 vCPUs (AMD EPYC).", "r²SCAN bands of a bulk crystal, in VASP (8 atoms): 1,477 s on 32 vCPUs (AMD EPYC).", "PBEsol relaxation of a bulk crystal, in VASP, 2 runs (8 atoms): 23 to 57 s each on 16 vCPUs (AMD EPYC, Intel Xeon).", "PBEsol bands of a bulk crystal, in VASP (8 atoms): 867 s on 32 vCPUs (Intel Xeon).", "RPBE relaxation of a bulk crystal, in VASP, 2 runs (8 atoms): 16 to 48 s each on 16 vCPUs (Intel Xeon).", "RPBE bands of a bulk crystal, in VASP (8 atoms): 452 s on 32 vCPUs (AMD EPYC).", "PBEsol bands with spin–orbit coupling of a bulk crystal, in VASP (8 atoms): 1,218 s on 32 vCPUs (Intel Xeon).", "PBEsol relaxation of a film, in VASP, 9 runs (20 to 21 atoms): 140 to 2,136 s each on 32 vCPUs (AMD EPYC, Intel Xeon).", "r²SCAN relaxation of a film, in VASP, 2 runs (20 to 21 atoms): 1,322 to 1,603 s each on 32 vCPUs (AMD EPYC, Intel Xeon).", "r²SCAN single point of a film, in VASP, 5 runs (20 to 21 atoms): 347 to 1,608 s each on 32 vCPUs (AMD EPYC, Intel Xeon).", "r²SCAN bands of a film, in VASP, 2 runs (20 to 21 atoms): 2,146 to 4,559 s each on 32 vCPUs (AMD EPYC, Intel Xeon).", "r²SCAN single point of a bulk crystal, in VASP (8 atoms): 227 s on 16 vCPUs (AMD EPYC).", "PBEsol bands of a film, in VASP, 2 runs (20 to 21 atoms): 866 to 1,414 s each on 32 vCPUs (AMD EPYC).", "PBEsol single point of a bulk crystal, in VASP (8 atoms): 63 s on 16 vCPUs (Intel Xeon).", "RPBE bands of a film, in VASP, 2 runs (20 to 21 atoms): 1,663 to 1,807 s each on 32 vCPUs (AMD EPYC, Intel Xeon).", "RPBE single point of a bulk crystal, in VASP (8 atoms): 135 s on 16 vCPUs (Intel Xeon).", "PBEsol bands with spin–orbit coupling of a film, in VASP, 2 runs (20 to 21 atoms): 4,733 to 4,816 s each on 32 vCPUs (AMD EPYC).", "PBEsol relaxation of a film, in VASP, which ended unfinished, 2 runs (21 atoms): 2,415 to 3,062 s each on 32 vCPUs (AMD EPYC).", "r²SCAN relaxation of a molecule, in VASP, 2 runs (2 atoms): 24 to 63 s each on 16 vCPUs (AMD EPYC).", "r²SCAN single point of a molecule, in VASP (2 atoms): 34 s on 16 vCPUs (AMD EPYC).", "PBEsol single point of a film, in VASP (20 atoms): 205 s on 32 vCPUs (AMD EPYC).", "PBEsol relaxation of a molecule, in VASP, 2 runs (2 atoms): 14 to 30 s each on 16 vCPUs (AMD EPYC).", "PBEsol single point of a molecule, in VASP (2 atoms): 14 s on 16 vCPUs (AMD EPYC).", "RPBE single point of a film, in VASP (20 atoms): 291 s on 32 vCPUs (AMD EPYC).", "RPBE relaxation of a molecule, in VASP, 2 runs (2 atoms): 17 to 28 s each on 16 vCPUs (AMD EPYC).", "RPBE single point of a molecule, in VASP (2 atoms): 13 s on 16 vCPUs (AMD EPYC)."]}